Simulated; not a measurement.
{"material": "amorphous SiO₂/largely crystalline HfO₂ with an oxide layer of 75% W and 25% Yb", "family": "dipole layers between amorphous silica and largely crystalline hafnia", "design": {"dopant": "W", "codopant": "Yb", "share": 25}, "added_cations_1e14_per_cm2": {"W": 5.44, "Yb": 1.81}, "method": "Learned potentials made this structure. NEP89 quenched the two films, and PET-MAD relaxed them, and then, with every mass set to 25 u, melted the middle of the stack at 5000 K, held it at 3200 K for 4.5 ps, cooled it to 1400 K in 9 ps and then to 100 K, and relaxed it. r²SCAN in VASP at 420 eV (PAW, Γ point, dipole correction) then relaxed it for up to 12 steps, towards 0.12 eV/Å. Atoms tagged 0 stayed where the potentials put them, and those tagged 2 moved as one body. A threshold shift is the vacuum step of a blank, which is the same stack with a layer of HfO₂, less this stack's. The learned potential is poor for open 4f shells, so it melted Lu in place of Yb, and only the DFT relaxation tells the two apart. There Yb is trivalent, with its 4f electrons held in the core, so their levels are left out of the gap. Our DFT code has no PAW file of Eu, Gd or Yb with 4f in the core, so VASP calculated these cells. The undoped ones are our DFT code's.", "check_against_measurements": "This method missed its check: for six elements, differences between mean shifts were 0.32 V off, where 0.25 was allowed and predicting no change gives 0.44. That supports a large change's direction, and not its size. The other quantities are unchecked. No measured shift was compared for W. No measured shift was compared for Yb.", "limits": "There is no silicon channel, gate metal or fixed charge, and the layer was put at the interface by hand. The potentials have no explicit long-range electrostatics. PET-MAD's energies favour large dipoles more than r²SCAN's do, so it probably exaggerates differences between layers. The slab's free faces can set its gap. The melt's height is fixed by an assumed volume for each oxide, which the added thickness mostly repeats.", "note": "This is one small glass. Its step scatters from glass to glass by 0.6 to 1.2 V, depending on the layer, so only the mean of many is a prediction. A state's shares are of its weight inside VASP's PAW spheres, and another division would give other shares.", "zero_of_the_shifts": "The blank only adds HfO₂ to HfO₂, which should shift nothing, yet its vacuum step lies 0.26 ± 0.05 V from that of the stack with no layer, for an unknown cause. So the zero of these shifts is unsure by about that much, and those from the blank were mostly more negative than the measured ones. This layer's mean shift is negative from the blank and positive from the stack with no layer, so the calculation doesn't show which way it moves a threshold.", "threshold_shift_of_all_cells_V": {"mean": -0.183, "standard_error": 0.09, "cells": 126, "mean_from_the_stack_with_no_layer": 0.083}, "r2SCAN": {"vacuum_step_hafnia_less_silica_eV": -0.176, "slab_gap_eV": 2.391, "highest_filled_state_shares": {"O": 0.94, "Si": 0.0, "Hf": 0.06, "W": 0.0, "Yb": 0.0}, "lowest_empty_state_shares": {"O": 0.21, "Si": 0.0, "Hf": 0.06, "W": 0.72, "Yb": 0.0}, "threshold_shift_V": -1.442, "largest_force_left_eV_per_angstrom": 0.365, "dopants": {"W": {"effective_coordination_number": 4.27, "oxygen_bond_angstrom": 1.822, "share_of_its_oxygens_on_Si": 0.12, "share_of_its_oxygens_on_Hf": 0.6}, "Yb": {"effective_coordination_number": 5.23, "oxygen_bond_angstrom": 2.215, "share_of_its_oxygens_on_Si": 0.27, "share_of_its_oxygens_on_Hf": 0.64}}, "Si_O_Si_bridges": 43, "oxygens_on_one_Si": 10, "O_O_bonds": 0}, "structure_from_the_learned_potentials": {"cell_angstrom": [10.5, 10.5, 31.0], "elements": "O O O O O O Si Si O Si Si O Si Si O O O Si O O O O O Si O Si O O O O O O Si O O Si Si Si O Si O O O O Si O O O Si O O Si Si Si O Si O O O Si O Si O O O Si O O O Si O O O Hf O Hf O O Hf O O O O O Hf Hf O O O O O O Hf O Hf O O O O Hf O O O O O O Hf Hf Hf Hf O O Hf O O O Hf Hf O O O Hf O O O Hf Hf Hf O Hf O O O Hf Hf O O Hf O O O O O Hf O O O W W O O O O O O O O O Yb Yb W O O O O W O W O O O W O", "tags": "01001011010111000000111110000110010111011001010100001110001000111111111121122112221212221211211211112221111212112222212221212222212112111211211111111111111111111111111111111", "positions_angstrom": [[6.141, 8.973, 7.716], [10.305, 5.24, 13.982], [9.391, 1.949, 9.476], [10.166, 5.298, 6.67], [1.04, 7.772, 10.304], [6.963, 2.756, 8.828], [8.339, 3.211, 9.587], [2.16, 9.727, 12.913], [1.742, 6.793, 5.898], [4.429, 8.722, 10.886], [8.683, 5.002, 7.276], [9.091, 0.438, 11.577], [7.136, 4.593, 12.01], [6.206, 9.203, 13.288], [5.403, 3.307, 6.871], [3.148, 7.397, 8.075], [1.824, 9.548, 8.399], [3.17, 6.574, 6.67], [3.683, 3.306, 8.848], [4.172, 9.455, 9.465], [5.798, 9.004, 11.715], [7.79, 9.53, 13.291], [9.74, 6.947, 12.047], [3.866, 3.054, 10.429], [4.337, 7.137, 10.62], [0.199, 6.823, 6.42], [8.494, 9.266, 6.992], [4.538, 7.1, 5.942], [6.724, 8.22, 5.421], [5.032, 2.1, 11.033], [7.095, 5.869, 15.901], [7.877, 6.436, 7.055], [0.592, 8.653, 8.986], [2.476, 2.431, 10.963], [10.077, 9.801, 9.469], [9.048, 0.42, 9.959], [0.798, 7.319, 11.826], [7.324, 7.299, 15.216], [7.638, 0.006, 9.23], [9.216, 6.276, 13.418], [6.15, 7.869, 14.231], [3.407, 5.007, 6.922], [8.854, 4.558, 8.85], [1.661, 6.0, 12.322], [5.357, 8.448, 6.359], [7.906, 5.449, 13.114], [4.016, 9.436, 6.701], [5.317, 10.453, 13.855], [8.147, 7.855, 6.21], [7.968, 3.675, 6.591], [6.979, 1.038, 6.883], [7.304, 10.127, 7.704], [2.136, 2.064, 12.488], [5.027, 5.718, 10.322], [7.515, 1.61, 13.352], [4.506, 4.257, 7.837], [0.11, 7.644, 7.822], [5.345, 5.358, 8.751], [8.815, 7.347, 14.554], [3.329, 9.028, 8.15], [9.567, 7.525, 5.442], [6.842, 2.643, 7.219], [8.053, 3.569, 11.144], [7.191, 9.76, 18.936], [3.28, 9.274, 11.879], [8.565, 0.436, 13.102], [4.087, 4.576, 10.988], [2.591, 9.864, 14.468], [6.472, 5.674, 11.026], [1.287, 4.884, 13.462], [1.028, 8.55, 12.895], [1.391, 0.616, 12.507], [10.304, 3.583, 25.577], [5.026, 4.038, 21.481], [8.672, 1.203, 20.09], [10.302, 10.274, 24.052], [5.053, 9.155, 23.765], [5.306, 8.063, 18.048], [5.033, 0.75, 21.425], [5.052, 6.433, 23.566], [5.053, 3.904, 23.756], [6.801, 3.584, 25.575], [6.79, 5.084, 21.925], [8.552, 9.159, 23.759], [1.733, 5.946, 21.237], [6.803, 5.022, 24.046], [10.305, 6.39, 25.517], [10.3, 1.14, 25.529], [0.78, 6.529, 19.336], [1.552, 9.154, 23.76], [1.996, 3.551, 17.474], [3.767, 2.457, 21.566], [1.552, 7.681, 25.149], [0.441, 8.219, 16.793], [5.554, 1.89, 12.949], [8.554, 3.909, 23.763], [1.622, 4.056, 20.406], [6.386, 2.478, 21.514], [7.482, 8.399, 16.425], [8.484, 9.835, 20.844], [5.06, 1.183, 23.568], [8.553, 6.436, 23.563], [3.3, 8.83, 25.579], [10.18, 9.095, 19.379], [4.183, 2.017, 17.162], [4.834, 9.115, 20.544], [3.862, 0.875, 15.457], [1.553, 2.435, 25.154], [8.499, 6.031, 21.383], [5.052, 7.683, 25.152], [2.801, 6.334, 17.289], [6.829, 10.319, 21.896], [10.305, 5.02, 24.046], [3.303, 6.387, 25.521], [1.557, 6.431, 23.563], [10.301, 8.831, 25.576], [3.303, 10.268, 24.051], [1.627, 2.462, 21.438], [6.802, 6.39, 25.52], [6.803, 8.832, 25.578], [8.554, 1.188, 23.568], [8.671, 1.735, 16.015], [1.555, 3.902, 23.759], [7.11, 2.796, 18.096], [3.304, 3.581, 25.576], [3.304, 5.02, 24.046], [8.552, 7.686, 25.148], [5.054, 2.436, 25.15], [3.305, 1.139, 25.52], [8.444, 2.741, 21.183], [1.549, 1.182, 23.571], [1.355, 1.234, 19.764], [6.124, 3.813, 12.988], [6.803, 10.274, 24.053], [0.893, 1.799, 17.873], [10.271, 10.086, 21.835], [3.391, 5.089, 22.022], [8.553, 2.436, 25.154], [3.632, 6.545, 19.935], [8.707, 6.801, 18.234], [6.807, 1.141, 25.528], [10.057, 0.512, 17.033], [9.807, 2.946, 17.282], [1.487, 9.719, 20.815], [0.076, 5.564, 16.928], [10.242, 2.684, 21.936], [4.824, 10.068, 16.646], [4.01, 8.146, 19.338], [6.455, 9.56, 17.361], [1.99, 0.958, 16.357], [1.279, 3.331, 13.032], [4.853, 4.01, 19.464], [9.598, 0.617, 14.398], [1.848, 7.931, 21.285], [5.255, 2.486, 14.955], [5.191, 1.225, 19.423], [8.264, 7.83, 20.829], [7.198, 0.538, 16.523], [8.488, 4.612, 17.672], [0.637, 9.929, 15.577], [5.923, 4.28, 15.282], [10.338, 5.526, 21.921], [5.289, 4.246, 16.932], [7.779, 3.502, 15.635], [2.55, 9.142, 18.96], [5.349, 2.685, 18.359], [8.538, 4.431, 19.954], [1.776, 5.123, 16.653], [3.436, 1.835, 13.444], [3.08, 0.007, 21.823], [4.871, 5.398, 14.536], [10.282, 7.605, 18.36], [2.173, 4.995, 14.835]]}, "structure_after_r2SCAN": {"cell_angstrom": [10.5, 10.5, 31.0], "elements": "O O O O O O Si Si O Si Si O Si Si O O O Si O O O O O Si O Si O O O O O O Si O O Si Si Si O Si O O O O Si O O O Si O O Si Si Si O Si O O O Si O Si O O O Si O O O Si O O O Hf O Hf O O Hf O O O O O Hf Hf O O O O O O Hf O Hf O O O O Hf O O O O O O Hf Hf Hf Hf O O Hf O O O Hf Hf O O O Hf O O O Hf Hf Hf O Hf O O O Hf Hf O O Hf O O O O O Hf O O O W W O O O O O O O O O Yb Yb W O O O O W O W O O O W O", "tags": "01001011010111000000111110000110010111011001010100001110001000111111111121122112221212221211211211112221111212112222212221212222212112111211211111111111111111111111111111111", "positions_angstrom": [[6.141, 8.973, 7.716], [10.17, 5.345, 14.012], [9.391, 1.949, 9.476], [10.166, 5.298, 6.67], [0.98, 7.743, 10.291], [6.963, 2.756, 8.828], [8.339, 3.213, 9.598], [2.02, 9.754, 12.86], [1.742, 6.793, 5.898], [4.355, 8.726, 10.899], [8.683, 5.002, 7.276], [9.098, 0.358, 11.586], [7.063, 4.584, 11.994], [6.08, 9.245, 13.293], [5.403, 3.307, 6.871], [3.148, 7.397, 8.075], [1.824, 9.548, 8.399], [3.17, 6.574, 6.67], [3.683, 3.306, 8.848], [4.172, 9.455, 9.465], [5.719, 9.002, 11.715], [7.664, 9.57, 13.34], [9.593, 6.986, 12.045], [3.71, 3.092, 10.428], [4.264, 7.146, 10.606], [0.199, 6.823, 6.42], [8.494, 9.266, 6.992], [4.538, 7.1, 5.942], [6.724, 8.22, 5.421], [4.807, 2.061, 10.991], [6.973, 5.853, 15.878], [7.877, 6.436, 7.055], [0.592, 8.653, 8.986], [2.266, 2.578, 10.934], [10.077, 9.801, 9.469], [9.048, 0.412, 9.974], [0.664, 7.308, 11.808], [7.13, 7.32, 15.228], [7.638, 0.006, 9.23], [9.052, 6.34, 13.431], [5.992, 7.898, 14.21], [3.407, 5.007, 6.922], [8.854, 4.558, 8.85], [1.499, 5.971, 12.284], [5.357, 8.448, 6.359], [7.778, 5.447, 13.132], [4.016, 9.436, 6.701], [5.136, 10.481, 13.79], [8.147, 7.855, 6.21], [7.968, 3.675, 6.591], [6.979, 1.038, 6.883], [7.304, 10.127, 7.704], [1.915, 2.114, 12.437], [4.968, 5.732, 10.32], [7.25, 1.555, 12.888], [4.506, 4.257, 7.837], [0.11, 7.644, 7.822], [5.345, 5.358, 8.751], [8.621, 7.401, 14.564], [3.329, 9.028, 8.15], [9.567, 7.525, 5.442], [6.842, 2.643, 7.219], [8.05, 3.619, 11.138], [6.892, 9.831, 18.909], [3.175, 9.296, 11.854], [8.4, 0.483, 13.048], [3.999, 4.606, 10.971], [2.37, 9.961, 14.424], [6.409, 5.683, 11.024], [1.11, 4.893, 13.455], [0.922, 8.549, 12.847], [1.244, 0.627, 12.394], [9.853, 3.838, 25.39], [4.595, 4.31, 21.273], [8.261, 1.396, 20.034], [9.851, 10.528, 23.865], [4.601, 9.41, 23.578], [4.853, 8.283, 18.122], [4.613, 1.006, 21.276], [4.601, 6.688, 23.379], [4.602, 4.158, 23.569], [6.349, 3.839, 25.388], [6.309, 5.36, 21.755], [8.101, 9.413, 23.572], [1.317, 6.165, 21.078], [6.351, 5.277, 23.859], [9.854, 6.644, 25.33], [9.849, 1.395, 25.342], [0.621, 6.776, 19.171], [1.1, 9.408, 23.573], [1.791, 3.717, 17.467], [3.358, 2.69, 21.275], [1.1, 7.936, 24.962], [0.102, 8.425, 16.646], [5.348, 1.874, 12.883], [8.102, 4.163, 23.576], [1.169, 4.302, 20.254], [5.937, 2.743, 21.416], [7.138, 8.368, 16.48], [8.041, 10.012, 20.752], [4.609, 1.437, 23.381], [8.101, 6.691, 23.376], [2.848, 9.084, 25.392], [9.845, 9.257, 19.301], [3.886, 2.126, 17.082], [4.434, 9.331, 20.568], [3.599, 0.986, 15.392], [1.101, 2.689, 24.967], [8.045, 6.239, 21.225], [4.6, 7.937, 24.965], [2.571, 6.525, 17.18], [6.405, 10.585, 21.756], [9.853, 5.275, 23.859], [2.852, 6.642, 25.334], [1.106, 6.686, 23.376], [9.849, 9.086, 25.389], [2.851, 10.522, 23.864], [1.218, 2.726, 21.322], [6.35, 6.645, 25.333], [6.352, 9.086, 25.391], [8.102, 1.443, 23.381], [8.322, 1.859, 16.252], [1.103, 4.156, 23.572], [6.98, 2.814, 17.796], [2.852, 3.836, 25.389], [2.852, 5.274, 23.859], [8.1, 7.941, 24.961], [4.603, 2.691, 24.963], [2.854, 1.394, 25.334], [8.02, 2.878, 21.184], [1.097, 1.436, 23.384], [0.987, 1.423, 19.702], [6.001, 3.782, 12.893], [6.351, 10.529, 23.866], [0.68, 1.98, 17.8], [9.869, 10.254, 21.698], [2.905, 5.228, 21.876], [8.102, 2.69, 24.968], [3.426, 6.591, 19.876], [8.466, 6.909, 18.273], [6.356, 1.396, 25.341], [9.848, 0.676, 17.016], [9.58, 3.126, 17.346], [1.099, 9.954, 20.688], [-0.168, 5.719, 16.862], [9.849, 2.954, 21.841], [4.511, 10.149, 16.52], [3.521, 8.315, 19.45], [6.077, 9.568, 17.364], [1.708, 1.176, 16.203], [1.02, 3.336, 13.031], [4.685, 4.119, 19.25], [9.286, 0.81, 14.404], [1.793, 8.164, 21.018], [5.07, 2.495, 14.862], [5.011, 1.354, 19.276], [7.818, 8.038, 20.723], [6.9, 0.514, 16.49], [8.282, 4.788, 17.706], [0.354, 10.149, 15.467], [5.819, 4.293, 15.097], [9.916, 5.837, 21.728], [5.099, 4.284, 16.736], [7.631, 3.472, 15.326], [2.162, 9.414, 18.851], [5.172, 2.785, 18.16], [8.099, 4.555, 19.889], [1.548, 5.27, 16.6], [3.218, 1.905, 13.381], [2.649, 0.272, 21.684], [4.816, 5.466, 14.332], [10.016, 7.805, 18.242], [2.03, 5.007, 14.802]]}, "run_times": ["melt and quench of 2 cells with the learned potential PET-MAD, 64 runs (173 atoms): 2,274 to 6,916 s each on 4 vCPUs (AMD EPYC, Intel Xeon).", "r²SCAN relaxation in VASP, 128 runs (173 atoms): 1,358 to 14,206 s each on 16 vCPUs (AMD EPYC, Intel Xeon).", "HSE06 single point in VASP, 4 runs (173 atoms): 2,264 to 3,886 s each on 16 vCPUs (AMD EPYC, Intel Xeon)."]}